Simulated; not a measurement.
{"material": "amorphous SiO₂/largely crystalline HfO₂ with an oxide layer of 75% Ti and 25% Ce", "family": "dipole layers between amorphous silica and largely crystalline hafnia", "design": {"dopant": "Ti", "codopant": "Ce", "share": 25}, "added_cations_1e14_per_cm2": {"Ce": 1.81, "Ti": 5.44}, "method": "Learned potentials made this structure. NEP89 quenched the two films, and PET-MAD relaxed them, and then, with every mass set to 25 u, melted the middle of the stack at 5000 K, held it at 3200 K for 4.5 ps, cooled it to 1400 K in 9 ps and then to 100 K, and relaxed it. r²SCAN at 500 eV (PAW, Γ point, dipole correction) then relaxed it for up to 12 steps, towards 0.12 eV/Å. Atoms tagged 0 stayed where the potentials put them, and those tagged 2 moved as one body. The undoped stacks' and crystalline oxides' values were calculated beforehand in the DFT code, with the same PAW files. A threshold shift is the vacuum step of a blank, which is the same stack with a layer of HfO₂, less this stack's.", "check_against_measurements": "This method missed its check: for six elements, differences between mean shifts were 0.32 V off, where 0.25 was allowed and predicting no change gives 0.44. That supports a large change's direction, and not its size. The other quantities are unchecked. No measured shift was compared for Ce. Measured with Ti alone, in other stacks: about +0.25 V for 1 nm of its oxide (Maeng et al., Applied Physics Letters 96, 082905, 2010).", "limits": "There is no silicon channel, gate metal or fixed charge, and the layer was put at the interface by hand. The potentials have no explicit long-range electrostatics. PET-MAD's energies favour large dipoles more than r²SCAN's do, so it probably exaggerates differences between layers. The slab's free faces can set its gap. The melt's height is fixed by an assumed volume for each oxide, which the added thickness mostly repeats.", "note": "This is one small glass. Its step scatters from glass to glass by 0.6 to 1.2 V, depending on the layer, so only the mean of many is a prediction. A state's shares are as the DFT code divides it among the atoms, and another division would give other shares.", "zero_of_the_shifts": "The blank only adds HfO₂ to HfO₂, which should shift nothing, yet its vacuum step lies 0.26 ± 0.05 V from that of the stack with no layer, for an unknown cause. So the zero of these shifts is unsure by about that much, and those from the blank were mostly more negative than the measured ones.", "threshold_shift_of_all_cells_V": {"mean": -0.278, "standard_error": 0.061, "cells": 122, "mean_from_the_stack_with_no_layer": -0.015}, "r2SCAN": {"vacuum_step_hafnia_less_silica_eV": -1.12, "slab_gap_eV": 1.437, "highest_filled_state_shares": {"O": 0.94, "Si": 0.0, "Hf": 0.05, "Ti": 0.0, "Ce": 0.0}, "lowest_empty_state_shares": {"O": 0.04, "Si": 0.0, "Hf": 0.0, "Ti": 0.0, "Ce": 0.96}, "threshold_shift_V": -0.4, "largest_force_left_eV_per_angstrom": 0.068, "dopants": {"Ce": {"effective_coordination_number": 4.87, "oxygen_bond_angstrom": 2.227, "share_of_its_oxygens_on_Si": 0.12, "share_of_its_oxygens_on_Hf": 0.5}, "Ti": {"effective_coordination_number": 4.35, "oxygen_bond_angstrom": 1.864, "share_of_its_oxygens_on_Si": 0.17, "share_of_its_oxygens_on_Hf": 0.65}}, "Si_O_Si_bridges": 46, "oxygens_on_one_Si": 4, "O_O_bonds": 0}, "structure_from_the_learned_potentials": {"cell_angstrom": [10.5, 10.5, 29.0], "elements": "O Si O Si O O O Si O O Si Si O O Si Si O Si O Si O O O O O O Si O O Si Si O Si O O O O O O O O O Si O Si Si Si Si O O O O O O O O Si Si O O O O Si Si O O Si O O O O Si O O Hf O Hf O O O O O O O Hf Hf O Hf O O O O O O O O O O O Hf O Hf O O O Hf Hf O Hf O Hf O O O O Hf O O O O O Hf Hf Hf O Hf O Hf O O O O O Hf Hf O Hf Hf Hf O Hf O Hf O Ti Ce Ti Ti O O O O O Ti O Ce O O O O Ti O O O Ti O O O", "tags": "100110101110011100010110001110011100100000011001011110001000101100111110121121111111111222122111222222212111222122212121222111112221211222211122111111111111111111111111", "positions_angstrom": [[6.232, 1.125, 12.402], [8.084, 5.656, 6.515], [2.458, 1.23, 7.711], [0.272, 1.64, 11.598], [4.117, 6.056, 9.802], [4.621, 7.228, 5.42], [2.459, 2.99, 9.774], [8.967, 0.831, 7.099], [4.077, 6.95, 12.155], [5.803, 8.328, 10.497], [2.799, 3.175, 11.347], [7.81, 8.662, 6.716], [7.625, 8.585, 8.349], [9.629, 2.604, 11.021], [3.14, 6.193, 11.091], [6.67, 9.284, 9.512], [8.011, 5.58, 8.143], [2.859, 3.557, 5.682], [8.404, 7.239, 6.188], [8.214, 7.37, 12.04], [5.014, 1.647, 7.157], [9.512, 6.752, 12.732], [7.068, 3.406, 11.594], [6.356, 9.006, 6.084], [0.539, 3.223, 7.879], [4.599, 8.04, 7.883], [5.885, 2.301, 11.327], [8.961, 4.868, 10.429], [9.153, 4.242, 13.023], [5.016, 5.669, 5.834], [3.93, 6.607, 8.309], [7.564, 10.321, 10.462], [1.245, 7.382, 9.145], [2.706, 4.756, 11.657], [9.648, 1.973, 6.15], [4.716, 5.544, 7.412], [0.947, 0.785, 10.396], [10.43, 6.488, 8.867], [6.643, 5.344, 5.75], [5.637, 10.237, 8.673], [2.336, 6.854, 8.067], [2.965, 3.714, 7.293], [6.07, 1.26, 8.304], [1.347, 0.392, 15.746], [5.462, 7.77, 12.007], [10.417, 3.417, 6.36], [4.815, 8.59, 6.354], [9.969, 5.514, 13.666], [9.85, 0.458, 8.393], [9.84, 9.375, 10.646], [9.685, 0.643, 12.479], [1.587, 2.406, 12.187], [1.846, 7.07, 10.636], [3.967, 4.629, 5.087], [7.546, 1.38, 7.657], [0.984, 8.976, 8.959], [8.744, 10.065, 11.58], [3.644, 0.997, 6.569], [3.87, 9.921, 6.139], [9.304, 4.615, 6.13], [4.33, 2.73, 11.648], [1.226, 3.705, 5.378], [8.927, 6.092, 9.406], [8.643, 3.777, 11.547], [8.76, 9.914, 6.311], [3.258, 1.998, 5.322], [0.157, 10.181, 9.523], [8.193, 8.932, 12.574], [5.944, 2.078, 9.704], [8.336, 7.244, 10.415], [9.513, 5.833, 15.202], [2.073, 2.758, 8.245], [9.62, 6.105, 17.814], [3.149, 9.097, 22.091], [6.654, 3.658, 19.726], [6.349, 6.612, 17.491], [1.397, 7.983, 22.377], [1.539, 7.874, 20.305], [1.832, 10.476, 19.567], [5.268, 5.268, 19.895], [3.144, 3.834, 19.04], [8.448, 7.73, 20.23], [4.444, 0.009, 19.838], [2.571, 3.257, 14.81], [3.181, 1.679, 19.667], [3.22, 8.876, 19.549], [4.885, 7.878, 20.309], [10.148, 0.07, 23.48], [8.396, 4.168, 23.906], [4.895, 4.167, 23.913], [4.158, 0.728, 14.394], [8.399, 1.362, 23.855], [1.399, 9.422, 23.904], [1.128, 5.372, 19.647], [6.834, 4.954, 15.34], [8.526, 0.012, 20.152], [10.146, 9.098, 22.09], [8.396, 9.42, 23.906], [4.897, 6.61, 23.856], [3.148, 5.317, 23.482], [10.144, 1.32, 21.895], [3.149, 0.067, 23.482], [1.394, 6.612, 23.849], [3.771, 5.721, 15.866], [1.393, 1.363, 23.852], [1.179, 3.76, 18.434], [10.263, 6.986, 19.605], [9.844, 0.557, 17.76], [6.647, 0.068, 23.482], [3.15, 3.848, 22.091], [8.395, 2.732, 22.38], [8.371, 2.72, 20.367], [6.643, 3.849, 22.092], [3.149, 1.321, 21.9], [4.898, 9.418, 23.909], [3.29, 5.618, 19.93], [6.642, 6.571, 21.9], [2.16, 1.82, 17.781], [6.645, 9.099, 22.09], [1.227, 2.449, 20.208], [10.147, 6.57, 21.896], [8.396, 7.983, 22.38], [6.646, 5.317, 23.484], [9.765, 1.463, 19.706], [4.806, 8.21, 15.921], [6.684, 8.512, 16.582], [7.833, 5.258, 19.67], [1.176, 10.228, 17.627], [1.4, 4.17, 23.906], [3.148, 6.571, 21.898], [4.9, 1.361, 23.858], [4.91, 2.624, 20.356], [8.398, 6.609, 23.85], [3.126, 1.636, 15.836], [6.667, 6.844, 19.558], [10.148, 3.846, 22.09], [4.897, 7.981, 22.381], [1.399, 2.732, 22.378], [10.148, 5.318, 23.479], [8.737, 8.377, 16.129], [6.595, 0.035, 19.894], [1.116, 4.58, 16.64], [4.896, 2.73, 22.382], [6.646, 1.323, 21.898], [10.152, 7.276, 16.527], [9.3, 0.759, 15.524], [3.274, 7.501, 16.597], [5.669, 0.036, 13.818], [4.643, 0.893, 17.077], [9.922, 2.605, 15.353], [4.75, 3.228, 16.222], [1.06, 5.355, 13.741], [3.347, 6.888, 18.419], [5.989, 2.063, 17.015], [1.536, 7.319, 15.916], [8.738, 4.085, 16.524], [5.275, 8.998, 13.004], [6.594, 3.899, 17.707], [6.668, 1.625, 18.752], [6.85, 10.126, 15.212], [5.555, 5.002, 16.446], [0.223, 8.358, 18.05], [6.737, 6.825, 12.436], [7.59, 2.042, 16.072], [2.131, 4.912, 15.193], [2.94, 9.168, 17.574], [9.788, 3.1, 18.276], [6.646, 9.071, 18.476]]}, "structure_after_r2SCAN": {"cell_angstrom": [10.5, 10.5, 29.0], "elements": "O Si O Si O O O Si O O Si Si O O Si Si O Si O Si O O O O O O Si O O Si Si O Si O O O O O O O O O Si O Si Si Si Si O O O O O O O O Si Si O O O O Si Si O O Si O O O O Si O O Hf O Hf O O O O O O O Hf Hf O Hf O O O O O O O O O O O Hf O Hf O O O Hf Hf O Hf O Hf O O O O Hf O O O O O Hf Hf Hf O Hf O Hf O O O O O Hf Hf O Hf Hf Hf O Hf O Hf O Ti Ce Ti Ti O O O O O Ti O Ce O O O O Ti O O O Ti O O O", "tags": "100110101110011100010110001110011100100000011001011110001000101100111110121121111111111222122111222222212111222122212121222111112221211222211122111111111111111111111111", "positions_angstrom": [[6.176, 1.18, 12.405], [8.084, 5.656, 6.515], [2.458, 1.23, 7.711], [0.224, 1.64, 11.575], [4.091, 6.038, 9.8], [4.621, 7.228, 5.42], [2.429, 2.991, 9.773], [8.967, 0.831, 7.099], [4.044, 6.941, 12.151], [5.778, 8.309, 10.464], [2.745, 3.189, 11.347], [7.81, 8.662, 6.716], [7.625, 8.585, 8.349], [9.558, 2.568, 10.978], [3.108, 6.192, 11.086], [6.658, 9.279, 9.504], [8.011, 5.58, 8.143], [2.859, 3.557, 5.682], [8.404, 7.239, 6.188], [8.151, 7.384, 12.018], [5.014, 1.647, 7.157], [9.442, 6.751, 12.693], [7.01, 3.448, 11.534], [6.356, 9.006, 6.084], [0.539, 3.223, 7.879], [4.599, 8.04, 7.883], [5.828, 2.337, 11.307], [8.988, 4.858, 10.402], [9.068, 4.218, 12.976], [5.016, 5.669, 5.834], [3.93, 6.607, 8.309], [7.532, 10.322, 10.461], [1.243, 7.384, 9.139], [2.645, 4.767, 11.654], [9.648, 1.973, 6.15], [4.716, 5.544, 7.412], [0.923, 0.776, 10.398], [10.43, 6.488, 8.867], [6.643, 5.344, 5.75], [5.637, 10.237, 8.673], [2.336, 6.854, 8.067], [2.965, 3.714, 7.293], [6.07, 1.26, 8.304], [1.083, 0.394, 15.644], [5.41, 7.783, 11.975], [10.417, 3.417, 6.36], [4.815, 8.59, 6.354], [9.846, 5.5, 13.618], [9.85, 0.458, 8.393], [9.808, 9.365, 10.631], [9.651, 0.638, 12.461], [1.522, 2.422, 12.167], [1.832, 7.087, 10.631], [3.967, 4.629, 5.087], [7.546, 1.38, 7.657], [0.984, 8.976, 8.959], [8.718, 10.062, 11.565], [3.644, 0.997, 6.569], [3.87, 9.921, 6.139], [9.304, 4.615, 6.13], [4.279, 2.757, 11.639], [1.226, 3.705, 5.378], [8.926, 6.094, 9.401], [8.593, 3.766, 11.489], [8.76, 9.914, 6.311], [3.258, 1.998, 5.322], [0.145, 10.171, 9.522], [8.157, 8.941, 12.562], [5.895, 2.079, 9.694], [8.288, 7.232, 10.398], [9.32, 5.81, 15.127], [2.073, 2.758, 8.245], [9.365, 6.12, 17.715], [2.862, 9.098, 21.984], [6.37, 3.66, 19.623], [6.111, 6.604, 17.37], [1.11, 7.983, 22.27], [1.259, 7.871, 20.196], [1.554, 10.482, 19.465], [4.992, 5.274, 19.784], [2.885, 3.841, 18.928], [8.17, 7.731, 20.116], [4.164, 0.016, 19.719], [2.346, 3.226, 14.736], [2.915, 1.679, 19.582], [2.943, 8.876, 19.456], [4.608, 7.886, 20.2], [9.861, 0.07, 23.372], [8.109, 4.168, 23.799], [4.608, 4.167, 23.806], [3.925, 0.74, 14.259], [8.112, 1.362, 23.748], [1.112, 9.422, 23.796], [0.858, 5.368, 19.533], [6.621, 4.935, 15.238], [8.235, 0.025, 20.044], [9.86, 9.098, 21.983], [8.109, 9.42, 23.798], [4.61, 6.61, 23.749], [2.862, 5.318, 23.375], [9.857, 1.32, 21.788], [2.862, 0.067, 23.375], [1.107, 6.612, 23.741], [3.542, 5.739, 15.8], [1.106, 1.363, 23.745], [0.927, 3.745, 18.341], [9.99, 6.973, 19.51], [9.581, 0.559, 17.642], [6.36, 0.068, 23.375], [2.863, 3.848, 21.984], [8.108, 2.732, 22.273], [8.095, 2.726, 20.257], [6.356, 3.849, 21.985], [2.862, 1.321, 21.793], [4.611, 9.419, 23.802], [3.015, 5.622, 19.825], [6.355, 6.572, 21.793], [1.911, 1.813, 17.67], [6.358, 9.099, 21.983], [0.947, 2.45, 20.101], [9.86, 6.57, 21.788], [8.109, 7.983, 22.272], [6.359, 5.317, 23.377], [9.479, 1.462, 19.616], [4.558, 8.245, 15.824], [6.425, 8.52, 16.488], [7.553, 5.254, 19.532], [0.919, 10.239, 17.537], [1.113, 4.17, 23.798], [2.861, 6.571, 21.791], [4.614, 1.362, 23.751], [4.636, 2.62, 20.252], [8.111, 6.609, 23.742], [2.89, 1.601, 15.736], [6.395, 6.842, 19.453], [9.861, 3.846, 21.983], [4.61, 7.981, 22.274], [1.112, 2.732, 22.271], [9.861, 5.318, 23.372], [8.492, 8.382, 16.027], [6.305, 0.034, 19.799], [0.879, 4.61, 16.565], [4.609, 2.731, 22.275], [6.359, 1.323, 21.791], [9.923, 7.309, 16.441], [9.073, 0.811, 15.442], [3.016, 7.532, 16.5], [5.487, 0.091, 13.758], [4.403, 0.879, 16.963], [9.693, 2.665, 15.291], [4.525, 3.217, 16.094], [0.935, 5.366, 13.686], [3.078, 6.894, 18.31], [5.748, 2.055, 16.9], [1.285, 7.365, 15.82], [8.495, 4.145, 16.465], [5.197, 9.046, 12.921], [6.32, 3.896, 17.602], [6.397, 1.625, 18.643], [6.614, 10.184, 15.188], [5.321, 4.998, 16.333], [-0.038, 8.368, 17.957], [6.678, 6.854, 12.443], [7.375, 2.08, 15.975], [1.947, 4.881, 15.144], [2.677, 9.179, 17.479], [9.52, 3.105, 18.163], [6.364, 9.074, 18.372]]}, "run_times": ["melt and quench of 2 cells with the learned potential PET-MAD, 64 runs (168 atoms): 2,931 to 5,860 s each on 4 vCPUs (AMD EPYC).", "r²SCAN relaxation, 128 runs (168 atoms): 215 to 11,271 s each on 16 vCPUs (AMD EPYC, Intel Xeon).", "HSE06 single point, 4 runs (168 atoms): 455 to 694 s each on 16 vCPUs (AMD EPYC)."]}